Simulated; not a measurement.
{"formula": "SrAgScS3", "space_group": "P2_1/m", "property": "band gap", "method": {"name": "HSE06, without phonons or spin–orbit coupling, but for the values that name the coupling", "program": "dft", "known_error": "In our tests on 80 compounds of Cu or Ag, HSE06 missed the measured gap by 0.35 eV on average, and was usually too narrow."}, "notes": ["Coordinates of k are in the reciprocal axes of the conventional cell."], "values": {"band_gap_eV": 1.62, "gap_type": "indirect", "valence_top_at": "Γ", "conduction_bottom_at": "zone-boundary point k = (0, 0, 0.5)", "least_direct_gap_eV": 1.73, "least_direct_gap_at": "zone-boundary point k = (0, 0, 0.5)", "band_gap_with_spin_orbit_eV": 1.62}, "structure": {"cell": {"a": 7.842, "b": 3.927, "c": 8.855, "beta": 106.18}, "sites": [["Ag", "2e", 0.1014, 0.25, 0.091], ["Sr", "2e", 0.2164, 0.25, 0.7491], ["Sc", "2e", 0.6764, 0.25, 0.6573], ["S", "2e", 0.1045, 0.25, 0.3717], ["S", "2e", 0.5519, 0.25, 0.3556], ["S", "2e", 0.7226, 0.25, 0.9664]], "relaxed_in": "r²SCAN", "starting_structure": "a calculated one from the Alexandria database"}, "ground_state": {"method": "r²SCAN", "program": "dft", "energy_above_hull_meV_per_atom": 45, "band_gap_eV": 0.99, "magnetic_order": "none"}, "notes_on_the_results": {"notes": ["Spin–orbit coupling doesn't change the gap in r²SCAN on this structure, and so is taken not to change HSE06's."]}, "run_times": {"this_property": ["HSE06 single point with band energies (12 atoms, 70 k-points, bands at 2 k-points): 28 s on 16 vCPUs (AMD EPYC).", "r²SCAN+SOC single point with band energies (12 atoms, 36 k-points, with a search for the band edges over many further k-points): 11 s on 16 vCPUs (AMD EPYC).", "Together these used 10 vCPU-minutes.", "Of these, the runs added for a study of the band edges with spin–orbit coupling (methods run: r²SCAN+SOC) used 2.9 vCPU-minutes.", "A calculation may also rest on runs that weren't added for it."]}}